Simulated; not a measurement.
{"formula": "La5Ir2Cu", "space_group": "I4/mcm", "property": "electric field gradients and quadrupole couplings", "method": {"name": "r²SCAN", "program": "dft", "known_error": "These runs use the DFT code's usual PAW data, as the ground state did."}, "notes": ["The gradients are for atoms at rest. Vzz is the tensor's principal value of largest size. A coupling is the size of eQVzz/h, for the isotope's tabulated quadrupole moment Q (Stone, IAEA, INDC(NDS)-0833, 2021). A site's number counts its element's sites in the structure's order.", "Spin–orbit coupling is left out, which can move the gradients at and beside Ir. In our tests it moved some heavy elements' by next to nothing, and Bi's in Bi₂Se₃ by over half.", "The gradients are those of the magnetic state, whose order, uneven filling of the orbitals or slight distortion can give a site a gradient or an asymmetry that the structure's symmetry forbids. Where it makes a site's atoms differ, the largest is given. An NQR line leaves out the hyperfine field of that order, which would split it."], "caution": "Some of these results are doubtful; see the notes after them.", "structure": {"cell": {"a": 8.019, "c": 13.851}, "sites": [["La", "4c", 0, 0, 0], ["La", "16l", 0.1637, 0.6637, 0.1353], ["Ir", "8h", 0.3637, 0.8637, 0], ["Cu", "4a", 0, 0, 0.25]], "relaxed_in": "r²SCAN", "starting_structure": "a guess, made by putting other elements into a known structure and scaling its cell"}, "values": {"sites": {"La1": {"Vzz_1e21_V_per_m2": 7.07, "asymmetry": 0.0, "isotope": "139La", "quadrupole_coupling_size_MHz": 35.2, "highest_NQR_line_MHz": 7.55}, "La2": {"Vzz_1e21_V_per_m2": 4.12, "asymmetry": 0.07, "isotope": "139La", "quadrupole_coupling_size_MHz": 20.5, "highest_NQR_line_MHz": 4.39}, "Ir": {"Vzz_1e21_V_per_m2": -10.7, "asymmetry": 0.73, "Vzz_axis": "at right angles to c (towards a neighbouring Ir)", "isotope": "191Ir", "quadrupole_coupling_size_MHz": 211, "highest_NQR_line_MHz": 115}, "Cu": {"Vzz_1e21_V_per_m2": -1.34, "asymmetry": 0.0, "isotope": "63Cu", "quadrupole_coupling_size_MHz": 7.11, "highest_NQR_line_MHz": 3.55}}}, "ground_state": {"method": "r²SCAN", "program": "dft", "energy_above_hull_meV_per_atom": 63, "magnetic_order": "ferromagnetic"}, "notes_on_the_results": {"notes": ["By Löwdin's projections in the DFT code, Ir's d orbitals hold 8.04 electrons, and dxy + dx²−y² − (dxz + dyz)/2 − dz² is +0.05, with z along the axis of Vzz. These counts move charge from anions to cations, so they compare only between sites with like neighbours, and to about 0.03 electron. A positive imbalance makes Vzz more positive, but uneven p orbitals, which aren't counted, often outweigh it.", "The gradient at Ir is less sure than the known error says.", "At La1, La2 and Cu, a coarser mesh of k-points may change the gradient by up to a quarter, or by 0.04 × 10²¹ V/m² where it is small.", "The remaining notes are on the crystal's structure and ground state.", "DFT often gives a metal weak moments that the real one lacks, so this one's may not be real."]}, "run_times": {"this_property": ["r²SCAN single point with electric field gradients (16 atoms, 432 k-points, spin-polarised): 2.8 min on 16 vCPUs (Intel Xeon).", "r²SCAN single point with electric field gradients on a coarser k-mesh as a check (16 atoms, 200 k-points, spin-polarised): 4.3 min on 4 vCPUs (Intel Xeon).", "r²SCAN single point (16 atoms, 200 k-points, spin-polarised): 36 s on 16 vCPUs (AMD EPYC).", "Together these used 71 vCPU-minutes."]}}